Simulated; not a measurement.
{"formula": "CsRb2Al3F12", "space_group": "R-3m", "property": "orbital make-up of the electronic states", "method": {"name": "r²SCAN, with Löwdin's projections of the states", "program": "our DFT code", "known_error": "In our tests on 61 crystals, our DFT code and VASP agreed within 0.05 eV on a centre and 1 point on a share nine times in ten, but another choice of orbitals often changes a share by 10 to 60% of itself, and typically moves a centre by 0.1 eV, or by 0.3 for an early metal's d and 0.7 for a metal's p."}, "notes": ["Our DFT code projects the states on free atoms' orbitals, made orthogonal by Löwdin's method, and our own script averages over energy, so counts and shares are approximate.", "A shell's centre is the mean energy of the middle 80% of its filled states, over all its element's atoms, and its marks are the means around their 10% and 90% points. Its count includes its share of the bonds, so a formally empty shell has one too.", "What a shell has below the lowest energy that is counted, as in the 2s bands of N, O and F, is left out, so its count can be short.", "Energies are from the valence-band top, and states are counted down to −12 eV, or −17 for Cs 5p and Rb 4p. A shell may have gaps between its marks, so its centre is a mean and needn't be a level. Weight in a distant band can pull a mark far out, and the centre too.", "The shares of the highest filled and the lowest empty state are means over any states that are degenerate with them. Those within 0.3 eV can differ, since a flatter band nearby can outweigh that state.", "The empty d shell of Cs isn't projected on, so the other atoms' shares take in part of that weight.", "These states are calculated without spin–orbit coupling, which would split Cs 5p and Rb 4p.", "The remaining notes are on the crystal's structure and ground state.", "The gap of a halide in r²SCAN is typically 25 to 35% too narrow, by our tests."], "caution": "Some of these results are doubtful; see the notes after them.", "structure": {"cell": {"a": 7.066, "c": 18.936}, "sites": [["Cs", "3a", 0, 0, 0], ["Rb", "6c", 0, 0, 0.3766], ["Al", "9d", 0.5, 0, 0.5], ["F", "18h", 0.1252, 0.8748, 0.1509], ["F", "18h", 0.1361, 0.8639, 0.7434]], "relaxed_in": "r²SCAN", "starting_structure": "a calculated one from the Alexandria database"}, "values": {"filled_shells": {"Cs 5p": {"electrons_per_atom": 5.9, "centre_eV": -3.84, "lower_mark_eV": -4.5, "upper_mark_eV": -1.1}, "Rb 4p": {"electrons_per_atom": 6.0, "centre_eV": -7.32, "lower_mark_eV": -7.4, "upper_mark_eV": -7.2}, "Al 3p": {"electrons_per_atom": 0.5, "centre_eV": -3.67, "lower_mark_eV": -5.1, "upper_mark_eV": -1.5}, "F 2p": {"electrons_per_atom": 5.7, "centre_eV": -1.91, "lower_mark_eV": -4.4, "upper_mark_eV": -0.3}}, "shares_within_0.3_eV_of_the_valence_band_top_percent": {"F 2p": 93, "the rest": 7}, "shares_within_0.3_eV_of_the_conduction_band_bottom_percent": {"F 2p": 1, "Al 3p": 1, "the rest": 98}, "shares_of_the_highest_filled_state_percent": {"F 2p": 91, "the rest": 9}, "shares_of_the_lowest_empty_state_percent": {"the rest": 100}}, "ground_state": {"method": "r²SCAN", "program": "our DFT code", "energy_above_hull_meV_per_atom": 42, "magnetic_order": "none"}, "notes_on_the_results": {"notes": ["The highest energy at which Cs 5p holds most of the states is −4.18 eV, with no empty range between that and the next filled states. The highest energy at which Rb 4p holds most of the states is −7.18 eV, and the next band begins 1.30 eV above that.", "The rest of the states lies in shells that aren't named, such as most elements' outer s, or in no orbital, as between the atoms. At the conduction-band bottom it is so large that the named shells are a poor description. Most metals' empty p shells aren't projected on, so their neighbours' counts and shares take in part of that weight."]}, "run_times": {"this_property": ["Our DFT code, r²SCAN single point with density of states (18 atoms, 5×5×5 k-mesh, 10×10×10 k-mesh for the density of states): 33 s on 16 vCPUs (Intel Xeon)."]}}